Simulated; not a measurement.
{"fragment": "SiH3SiH2", "formula": "Si2H5", "covered_by": "I*, 7 in the cell, or 6.2 a nm²", "face": "Mo(110)", "about": "Part of a network of reactions for the thermal atomic layer deposition of Mo on itself. The slab was cut from the crystal at rev-vdW-DF2's lattice (a = 3.149 Å), and is 6.7 Å thick, with its lowest 50% of atoms held. In rev-vdW-DF2's tests of this slab with Cl, CO and an adatom, a finer k-mesh than the energies' moved an energy of adsorption by up to 0.03 eV (1.5%), a wider cell (where the site was the same) by 0.02 eV (0.8%), and more held layers by 0.02 eV (0.9%), where the percentages are of those energies' mean size. ", "method": "Plane-wave PAW DFT in our DFT code. rev-vdW-DF2 made the structures and vibrations, from starts that learned potentials proposed, and r²SCAN+rVV10, optB88-vdW and RPBE are single points on those structures. optB88-vdW is close kin to rev-vdW-DF2, so their agreement shows little. RPBE has no dispersion, so it binds large fragments too weakly, to the slab and to each other. A star marks what is adsorbed. Energies are electronic, with no zero-point energy unless they say so. PET-MAD ran with D3 dispersion. The slab is Mo64, with its lowest 32 atoms held, in a cell of 1.12 nm² by 25 Å, with a dipole correction. Its k-mesh is 2×2 shifted for structures and 3×3 for energies, which are extrapolated from a Gaussian smearing of 0.2 eV. Each energy had a search for lower electronic states. rev-vdW-DF2's also tested for a magnet, and the other methods have spin only where it found one. In a bond or a structure the slab's atoms are marked (s) and the layer's (l), and z is from the slab's highest atom under the layer alone. Atoms count as bonded within 1.22 times the sum of their covalent radii plus 0.1 Å, and hollows of different stacking aren't told apart. The layer's copies are spectators, and whatever the equation names is added to them. Every structure has that same count, which stay whole on the slab but are arranged anew, and its energy is taken against the layer alone, as its own search arranged it, which needn't be the lowest way. What is added can squeeze the spectators into the rest of a small cell, which can cost more than on a wide face at this coverage. Only a metal atom that is added, bare or in a complex, may bond to spectators, and not if one of its ligands is their like. Any other bond to one counts as another species, and so as another step. Whether such a layer would form, or last at a process's temperature, isn't tested here.", "the_layer_alone_in_rev-vdW-DF2": {"copies_by_their_bonds": {"I to 3 Mo": 6, "I to 4 Mo": 1}}, "known_errors": ["Against 9 binding energies of H, O and small molecules on Ru, Rh and Ir, derived from measurements, the mean absolute error was 0.33 eV (29% of the mean size) in rev-vdW-DF2, 0.49 (43%) in r²SCAN+rVV10, 0.33 (29%) in optB88-vdW and 0.29 (25%) in RPBE. In rev-vdW-DF2, all of them were too strong. RPBE's error is mostly that of NH₃ and two alkanes, which it binds too weakly or not at all. In rev-vdW-DF2, 7 differences between them of over 0.2 eV (0.61 on average) were 25% off, and 100% had the right sign. So rev-vdW-DF2 missed our pass mark (0.2 eV and 25%, with differences under 50% off and 85% right in sign). Trends between faces are barely tested. No measured case had a halogen, a precursor or a large ligand, or was on Mo or a compound.", "That check is of clean faces. Among spectators only two values were checked, water's binding among O on Ru and CO's barrier to burning among O on Rh (with 0.44 of a layer, against the measured 0.5), and the mean absolute error was 0.18 eV (20% of the mean size) in rev-vdW-DF2, 0.33 (37%) in r²SCAN+rVV10, 0.18 (21%) in optB88-vdW and 0.27 (30%) in RPBE. These are too few for a pass.", "A lower arrangement may exist. A fragment that is no step's reactant has seldom had such a start.", "Of 161 random states and tops on covered faces, a search twice as long from another seed found one lower by over 0.1 eV for 29 (18%), by 1.12 eV at most, and only a higher one for 25. It found one for 1 of the 2 that had none.", "In 14 random cases with no spin in the narrower cells, VASP's r²SCAN+rVV10 gave the saddles' heights over their two ends within 0.008 eV of this program's on average (1.0% of their mean size), and 0.04 eV at worst."], "search": "The learned potential PET-MAD relaxed 72 starts, and then 32 changes to the lowest. Some were set aside, as it broke up (38 starts); it bonded to a spectator (21 starts); two spectators came within bonding distance (1 start). Another learned potential relaxed the lowest again. DFT relaxed 3 of the proposed structures.", "outcome": "No minimum was found in which it and the layer both stay whole, with no bond between them that would count as another species. In rev-vdW-DF2 the lowest of the starts that broke gave SiH3Si* + 2 H*, and didn't leave the layer and the slab as they were.", "run_times": ["a search for a fragment's layers with the learned potential PET-MAD (74 atoms): 528 s on 16 vCPUs (AMD EPYC).", "anneals by molecular dynamics, and relaxations with a learned potential, and not DFT (71 atoms): 73 s on one shared H100.", "relaxations with a learned potential, and not DFT, 2 runs (71 to 78 atoms): 1 to 2 s each on one shared H100.", "rev-vdW-DF2 relaxation of a slab in our DFT code, 7 runs (71 to 78 atoms): 49 to 1,029 s each on 16 vCPUs (AMD EPYC, Intel Xeon).", "rev-vdW-DF2 single point on a slab in our DFT code, with a search for lower electronic states, 3 runs (71 atoms): 24 to 278 s each on 16 vCPUs (AMD EPYC).", "a search for a fragment's poses with the learned potential PET-MAD (71 atoms): 104 s on 16 vCPUs (AMD EPYC).", "a search for a fragment's poses among spectators with the learned potential PET-MAD (78 atoms): 174 s on 16 vCPUs (AMD EPYC).", "r²SCAN+rVV10 single point on a slab in our DFT code, with a search for lower electronic states (71 atoms): 271 s on 16 vCPUs (AMD EPYC).", "optB88-vdW single point on a slab in our DFT code, with a search for lower electronic states (71 atoms): 50 s on 16 vCPUs (AMD EPYC).", "RPBE single point on a slab in our DFT code, with a search for lower electronic states (71 atoms): 38 s on 16 vCPUs (AMD EPYC)."]}